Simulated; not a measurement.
{"formula": "ZnIn2TeSe3", "space_group": "P1", "property": "point defect", "of": {"defect": "Ni on Zn's site"}, "method": {"name": "r²SCAN+rVV10 supercell at one k-point, searched from several starting structures in PBEsol, corrected for its size, and set against HSE06's band edges", "program": "VASP 6.6.1, with our DFT code for the band edges and the permittivity, and pydefect 0.10.1 for the correction", "known_error": "Twenty-nine levels of Ti to Cu, nearly all in tetrahedral semiconductors, were 0.2 eV from measured ones on average, but both in gaps of over 3.5 eV were 0.8 too high; formation energies were 0.5 eV off for Schottky and Frenkel pairs, nearly all in halides, and a like calculation of neutral oxygen vacancies was 0.8 eV off."}, "notes": ["Charges from +4 to −2 were calculated, in a supercell of 49 atoms whose images lie 11.0 Å apart. There, at one mean-value k-point, away from Γ, VASP relaxed 33 defect structures with PBEsol, and then, with r²SCAN+rVV10, the best at each charge that the defect held. A relaxation stops, often at its first step in the second functional, once it is predicted to gain under 4 meV more in the first or 8 meV in the second, and that gain is counted. One that runs out of steps may have up to 50 meV left. The size correction (after Kumagai and Oba) uses a static permittivity of 10.3 to 11.1 by axis.", "Where Ni has a partly filled d or f shell, its levels are less sure, since r²SCAN misplaces such a shell.", "The remaining notes are on the crystal's structure and ground state.", "The gap in r²SCAN+rVV10 is typically 20 to 30% too narrow, by our tests."], "caution": "Some of these results are doubtful; see the notes after them.", "structure": {"cell": {"a": 5.817, "b": 5.836, "c": 7.105, "alpha": 113.3, "beta": 113.18, "gamma": 90.82}, "sites": [["Zn", "1a", 0, 0, 0], ["In", "1a", 0.2588, 0.7745, 0.5139], ["In", "1a", 0.4881, 0.5154, 0.0026], ["Te", "1a", 0.8619, 0.3536, 0.2822], ["Se", "1a", 0.0892, 0.1414, 0.7466], ["Se", "1a", 0.385, 0.9214, 0.26], ["Se", "1a", 0.6464, 0.6243, 0.7455]], "relaxed_in": "r²SCAN+rVV10", "starting_structure": "a calculated one from the Open Quantum Materials Database"}, "values": {"host_band_gap_eV": 1.66, "stable_charges": [1, 0, -1], "transition_levels": [{"charges": "+1/0", "above_valence_band_eV": 0.0, "below_conduction_band_eV": 1.66}, {"charges": "0/-1", "above_valence_band_eV": 1.3, "below_conduction_band_eV": 0.36}], "formation_energy_with_fermi_level_at_valence_band_top_eV": {"+2": 1.32, "+1": 0.59, "0": 0.59, "-1": 1.9, "-2": 4.03}, "formation_energy_with_fermi_level_in_mid_gap_eV": 0.59, "growth_for_these_energies": {"favours_the_defect": "most", "chemical_potentials_from_elements_at_0_K_eV": {"Ni": -0.06, "Zn": -0.84}, "in_equilibrium_with": ["the phases into which the crystal would decompose, in its place", "solid ZnIn₂Te₄ from the Materials Project", "solid InTe (structure by analogy)", "solid In₇Te₁₀ from the Materials Project", "solid Ni₃Te₄ (structure by analogy)"]}, "unpaired_electrons": {"+1": 3, "0": 2, "-1": 1}, "capture_of_a_carrier": {"charge_before": -1, "captures": "hole", "zero_phonon_line_eV": 1.3, "relaxation_energy_eV": 0.19, "mean_phonon_energy_meV": 18, "huang_rhys_factor": 10.6, "classical_barrier_to_nonradiative_capture_eV": 1.65, "emission_peak_if_radiative_eV": 1.11, "emission_width_at_300_K_eV": 0.24}}, "ground_state": {"method": "r²SCAN+rVV10", "program": "our DFT code", "energy_above_hull_meV_per_atom": 9, "magnetic_order": "none"}, "notes_on_the_results": {"notes": ["Aligned by the mean electrostatic potential, HSE06's valence-band top lies 0.23 eV below r²SCAN+rVV10's, and its conduction-band bottom 0.20 eV above r²SCAN+rVV10's, whose gap is 1.23 eV with the supercell's settings. These values leave out spin–orbit coupling, which narrows the ground state's gap by 0.10 eV. Unless it is said below, a deep level stays put while those edges move, so its depth changes by that edge's shift.", "At a charge of 0, with two unpaired electrons and 78% of the atoms' spin on one Ni, it has 3 Se at 2.37 to 2.41 Å and 1 Te at 2.57 Å, where Zn had 3 Se at 2.47 Å and 1 Te at 2.64 Å. At a charge of −1, with one unpaired electron and 87% of the atoms' spin on one Ni, it has 3 Se at 2.36 Å and 1 Te at 2.55 Å, where Zn had 3 Se at 2.47 Å and 1 Te at 2.64 Å. At a charge of +1, with three unpaired electrons and 58% of the atoms' spin on one Ni, it has 3 Se at 2.35 Å and 1 Te at 2.54 Å, where Zn had 3 Se at 2.47 Å and 1 Te at 2.64 Å.", "These energies put the crystal 9 meV per atom above its competing phases of other formulas, which is within the functional's error, so it is taken as level with them, which narrows the chemical potentials' range or fixes them.", "At a charge of −1 the defect can capture a hole from the valence-band top, which frees 1.30 eV. The atoms then move, by 2.7 amu^½ Å in mass-weighted distance, and give 0.19 eV to phonons, so the emission peaks at 1.11 eV. Of that relaxation, 0.07 eV is the correction for the cell's size, mostly for the ions' polarisation beyond it. The motion and its forces are only those within the cell. By the forces that set off that motion, the phonons' mean energy is 18 meV, and so the Huang–Rhys factor is 11. That makes the band 0.14 eV wide at half its height in the cold, and 0.24 eV at 300 K. The two states' parabolas cross 1.7 eV up, which is the classical barrier to capture without light. Any error in HSE06's gap passes into these energies. Stiff modes rule the phonons' mean energy, so the Huang–Rhys factor is a lower bound. This isn't the light of a transition within Ni's own d or f shells, which wasn't calculated. In our tests in GaN, this method's emission peaks were 0.15 to 0.9 eV too low.", "These numbers aren't settled, and are only for information. With the Fermi level at the valence-band top, the formation energy came out at 3.88 eV at a charge of +4.", "At a charge of +2, where it isn't stable, the last carriers may be the band's own, which only so small a cell holds near the defect. The level (+1/0) lies inside r²SCAN's own valence band, and would leave the gap if it moved with that edge to HSE06's. The level (+1/0) lies so near the valence-band top that the charge +1 may not be stable. An electron that might trap itself beside it wasn't sought. Only the nearest neighbours are listed, so longer bonds may be left out."]}, "run_times": {"this_property": ["Our DFT code, r²SCAN single point (7 atoms, 4×4×4 k-mesh): 17 s on 4 vCPUs (AMD EPYC).", "Our DFT code, r²SCAN single point (7 atoms, 240 k-points): 18 s on 16 vCPUs (AMD EPYC).", "Our DFT code, r²SCAN single point with band energies (7 atoms, 4×4×4 k-mesh, bands at 196 k-points): 18 s on 16 vCPUs (AMD EPYC).", "Our DFT code, r²SCAN single point with band energies (7 atoms, 4×4×4 k-mesh, bands at 7 k-points): 17 s on 4 vCPUs (AMD EPYC).", "Our DFT code, HSE06 single point with band energies (7 atoms, 100 k-points, bands at 2 k-points): 4.0 min on 16 vCPUs (AMD EPYC).", "Our DFT code, r²SCAN single point with band energies (7 atoms, 100 k-points, bands at 4 k-points): 18 s on 4 vCPUs (AMD EPYC).", "Our DFT code, r²SCAN DFPT Γ-point phonons, permittivity and Born charges with their ground state (7 atoms, 150 k-points, 648-point k-mesh for the density and further k-points of its own for the field's response): 4.7 min on 16 vCPUs (AMD EPYC).", "pydefect, finite-size charge corrections, 37 runs: 2 to 3 s each on 4 vCPUs, summing to 76 s.", "Its runs, timed or not, include those on the perfect crystal, and any on an element, but not those behind its hull of competing phases."]}}